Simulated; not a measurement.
{"formula": "KBa2AcF8", "space_group": "I-4m2", "property": "refractive index and optical absorption", "method": {"name": "r²SCAN by independent particles, moved to HSE06's gap, without excitons, local fields, phonons or spin–orbit coupling", "program": "dft", "known_error": "In our tests on 54 crystals with direct gaps over 1.2 eV, it missed the refractive index measured below the gap by 3% on average, while Abbe numbers were about a quarter too high, and absorption near the edge was often only half the measured."}, "notes": ["The onsets rest on HSE06's gap, which is too narrow in such halides, and leave out excitons, which lower a real edge and so take back part of that error. In our tests on five, that gap lay from 1.5 eV under the measured edge of absorption to 0.3 above it.", "The remaining notes are on the crystal's structure and ground state.", "The gap of a halide in r²SCAN is typically 25 to 35% too narrow, by our tests."], "caution": "Some of these results are doubtful; see the notes after them.", "values": {"refractive_index_at_long_wavelengths": 1.49, "electronic_permittivity": 2.22, "refractive_index_at_589_nm": 1.5, "birefringence_at_long_wavelengths": 0.001, "birefringence_at_589_nm": 0.001, "abbe_number": 96, "onset_of_direct_absorption_at_1_per_μm_eV": 8.89, "onset_above_band_gap_eV": 0.16, "onset_of_direct_absorption_at_10_per_μm_eV": 9.53, "direct_absorption_at_589_nm_per_μm": 0, "efficiency_of_an_ideal_solar_cell_0.5_μm_thick_by_direct_absorption_percent": 0.0}, "structure": {"cell": {"a": 6.111, "c": 12.278}, "sites": [["K", "2a", 0, 0, 0], ["Ba", "2b", 0, 0, 0.5], ["Ba", "2c", 0, 0.5, 0.25], ["Ac", "2d", 0, 0.5, 0.75], ["F", "16j", 0.2348, 0.2555, 0.6324]], "relaxed_in": "r²SCAN", "starting_structure": "a calculated one from the Alexandria database"}, "ground_state": {"method": "r²SCAN", "program": "dft", "energy_above_hull_meV_per_atom": 9, "magnetic_order": "none"}, "notes_on_the_results": {"notes": ["Every transition is moved up by 1.38 eV, which makes the least direct gap 8.79 eV, as in HSE06. The band gap in HSE06 is 8.73 eV, and without phonons nothing is absorbed between the two.", "The transition across r²SCAN's least direct gap, at Γ, is forbidden or nearly so: its Kane energy 2|p|²/m is under 0.01 eV. The first transition at that point whose mean Kane energy is 1 eV or more lies 0.09 eV higher.", "The polarisations' onsets lie close together: their spread, from where one reaches 1 per μm to where all do, is 0.01 eV.", "Up to 16 eV, the mean ε₂, smoothed by 0.1 eV, has peaks of 3.9 at 12.4 eV and 2.0 at 14.4 eV.", "Spin–orbit coupling, which is left out, narrows the least direct gap by 0.16 eV, and may move the onsets by as much."]}, "run_times": {"this_property": ["HSE06 single point with band energies (12 atoms, 3×3×3 k-mesh, bands at 6 k-points): 28 s on 16 vCPUs (Intel Xeon).", "r²SCAN single point with independent-particle optics, 2 runs (12 atoms, 75 k-points): 28 s (1 k-point for the optics, 55 empty bands) and 5.0 min (74 empty bands, k·p interpolation between the k-points) on 4 vCPUs (Intel Xeon).", "Together these used 29 vCPU-minutes."]}}